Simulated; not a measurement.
{"material": "amorphous Al₀.₉Y₀.₁O₀.₉₁N₀.₃₉ on 4H-SiC", "family": "amorphous insulators on GaN and silicon carbide", "design": {"channel": "4H-SiC", "host": "Al", "guest": "Y", "share": 0.1, "nitrogen": 0.3}, "what": "one periodic stack of amorphous Al₀.₉Y₀.₁O₀.₉₁N₀.₃₉ and 4H-SiC(0001), with two interfaces", "formula": "Al46Y5C120H24N23O54Si120", "method": "Quenched from the melt with the learned potential PET-MAD, and partly relaxed in r²SCAN with the channel's inner planes held. The barriers use this stack's line-up, HSE06 edges for the channel, and dielectric-dependent PBE0 edges for the vibrating glass. The channel is two mirrored halves, whose backs are capped with hydrogen and face each other across a gap.", "check_against_measurements": {"summary": "Barriers for holes were compared with 18 photoemission values from three groups, mostly of simple oxides on GaN. A change of insulator within one group's values was 0.63 eV off, against 1.03 eV for predicting no change, but among the metal oxides alone it was hardly better than predicting no change. Barriers for electrons failed the same check (1.6 eV off, no better than no change), and oxynitrides, the interface's own dipole and the other properties are unchecked.", "properties": {"barrier for holes": {"bar": "missed, with an error in a change of 0.63 eV, where 0.5 was allowed and predicting no change gives 1.03", "least_change_taken_as_resolved": "0.65 eV"}}, "failed": {"barrier for electrons": "an error in a change of 1.63 eV, against a bar of 0.50 and 1.60 for predicting no change"}}, "known_limit": "Against 12 measured cases on GaN and SiC, ten of this method's conduction edges were within about 0.8 eV, as often high as low. MgO's was about 3 eV too low, and that of an oxide of Al and Ti 1.5 eV too high. So a change in the barrier for electrons between insulators was no better than predicting none.", "caveats": ["By our own rule, a cell is partly crystallised if its cations' strongest Bragg peak is over half a perfect crystal's. Glassy ones have 0.15 to 0.4 of it, and some lie between.", "The hybrid's gaps of these glasses can miss those of real films by about 2 eV either way. Silica's is 9.9 eV against a measured 8.9 (Afanas'ev and Stesmans, 2000), and MgO's barriers on GaN are 2.3 eV for holes and 0.1 for electrons, against a measured 1.2 and 2.8 (Supardan and colleagues, 2019)."], "against_photoemission": "This very pair wasn't compared. In the check's Al₂O₃ on 4H-SiC, the insulator's conduction edge over the channel's valence edge is 0.82 eV below one group's measured value, and the barrier for holes is 0.71 eV above one group's measured value. Nitrogen moves the valence edge, and this design may miss by another amount.", "quench_ps": 13.8, "partly_crystallised": false, "strongest_bragg_peak_of_the_cations": 0.18, "barriers_ev": {"electrons": 1.004, "holes": 1.11}, "r2scan_gap_at_one_k_point_ev": 2.639, "largest_force_left_ev_angstrom": 0.09, "structure_from_learned_potential": {"lattice_angstrom": [[9.228, 5.328, 0.0], [-9.228, 5.328, 0.0], [0.0, 0.0, 44.858]], "sites_fractional": [["Si", 0.0006, 0.5023, 0.6107], ["Si", 0.1671, 0.8331, 0.6116], ["Si", 0.9967, 0.0053, 0.6132], ["Si", 0.1676, 0.3342, 0.6099], ["Si", 0.3322, 0.6644, 0.6088], ["Si", 0.3265, 0.1635, 0.6106], ["Si", 0.4993, 0.5057, 0.6111], ["Si", 0.667, 0.8374, 0.6113], ["Si", 0.4939, 0.9947, 0.6103], ["Si", 0.6652, 0.3315, 0.6106], ["Si", 0.8276, 0.6611, 0.613], ["Si", 0.8344, 0.1747, 0.6116], ["C", 0.1659, 0.6677, 0.5965], ["C", 0.3299, 0.9991, 0.5963], ["C", 0.1627, 0.1659, 0.5965], ["C", 0.333, 0.4994, 0.5958], ["C", 0.4992, 0.8312, 0.5964], ["C", 0.498, 0.3348, 0.5986], ["C", 0.6677, 0.6696, 0.5975], ["C", 0.8321, 0.0046, 0.5979], ["C", 0.664, 0.1654, 0.5969], ["C", 0.832, 0.4994, 0.5973], ["C", 0.9967, 0.8333, 0.6002], ["C", 0.0011, 0.3364, 0.597], ["Si", 0.1664, 0.667, 0.5545], ["Si", 0.3324, 0.9996, 0.5546], ["Si", 0.1655, 0.166, 0.5547], ["Si", 0.3334, 0.4997, 0.5542], ["Si", 0.5002, 0.8331, 0.5545], ["Si", 0.4996, 0.3336, 0.5553], ["Si", 0.6671, 0.6673, 0.5551], ["Si", 0.8332, 0.001, 0.5553], ["Si", 0.6663, 0.1663, 0.5548], ["Si", 0.8332, 0.5001, 0.5549], ["Si", 0.9992, 0.8335, 0.556], ["Si", 0.0, 0.3337, 0.5547], ["C", 0.1667, 0.5, 0.5409], ["C", 0.3333, 0.8333, 0.5409], ["C", 0.1667, 1.0, 0.5409], ["C", 0.3333, 0.3333, 0.5409], ["C", 0.5, 0.6667, 0.5409], ["C", 0.5, 0.1667, 0.5409], ["C", 0.6667, 0.5, 0.5409], ["C", 0.8333, 0.8333, 0.5409], ["C", 0.6667, 1.0, 0.5409], ["C", 0.8333, 0.3333, 0.5409], ["C", 0.0, 0.6667, 0.5409], ["C", 0.0, 0.1667, 0.5409], ["Si", 0.1667, 0.5, 0.4987], ["Si", 0.3333, 0.8333, 0.4987], ["Si", 0.1667, 1.0, 0.4987], ["Si", 0.3333, 0.3333, 0.4987], ["Si", 0.5, 0.6667, 0.4987], ["Si", 0.5, 0.1667, 0.4987], ["Si", 0.6667, 0.5, 0.4987], ["Si", 0.8333, 0.8333, 0.4987], ["Si", 0.6667, 1.0, 0.4987], ["Si", 0.8333, 0.3333, 0.4987], ["Si", 0.0, 0.6667, 0.4987], ["Si", 0.0, 0.1667, 0.4987], ["C", 0.1667, 0.6667, 0.4846], ["C", 0.3333, 0.0, 0.4846], ["C", 0.1667, 0.1667, 0.4846], ["C", 0.3333, 0.5, 0.4846], ["C", 0.5, 0.8333, 0.4846], ["C", 0.5, 0.3333, 0.4846], ["C", 0.6667, 0.6667, 0.4846], ["C", 0.8333, 0.0, 0.4846], ["C", 0.6667, 0.1667, 0.4846], ["C", 0.8333, 0.5, 0.4846], ["C", 0.0, 0.8333, 0.4846], ["C", 0.0, 0.3333, 0.4846], ["Si", 0.1667, 0.6667, 0.4425], ["Si", 0.3333, 0.0, 0.4425], ["Si", 0.1667, 0.1667, 0.4425], ["Si", 0.3333, 0.5, 0.4425], ["Si", 0.5, 0.8333, 0.4425], ["Si", 0.5, 0.3333, 0.4425], ["Si", 0.6667, 0.6667, 0.4425], ["Si", 0.8333, 0.0, 0.4425], ["Si", 0.6667, 0.1667, 0.4425], ["Si", 0.8333, 0.5, 0.4425], ["Si", 0.0, 0.8333, 0.4425], ["Si", 0.0, 0.3333, 0.4425], ["C", 1.0, 0.5, 0.4286], ["C", 0.1667, 0.8333, 0.4286], ["C", 0.0, 0.0, 0.4286], ["C", 0.1667, 0.3333, 0.4286], ["C", 0.3333, 0.6667, 0.4286], ["C", 0.3333, 0.1667, 0.4286], ["C", 0.5, 0.5, 0.4286], ["C", 0.6667, 0.8333, 0.4286], ["C", 0.5, 1.0, 0.4286], ["C", 0.6667, 0.3333, 0.4286], ["C", 0.8333, 0.6667, 0.4286], ["C", 0.8333, 0.1667, 0.4286], ["Si", 1.0, 0.5, 0.3864], ["Si", 0.1667, 0.8333, 0.3864], ["Si", 0.0, 0.0, 0.3864], ["Si", 0.1667, 0.3333, 0.3864], ["Si", 0.3333, 0.6667, 0.3864], ["Si", 0.3333, 0.1667, 0.3864], ["Si", 0.5, 0.5, 0.3864], ["Si", 0.6667, 0.8333, 0.3864], ["Si", 0.5, 1.0, 0.3864], ["Si", 0.6667, 0.3333, 0.3864], ["Si", 0.8333, 0.6667, 0.3864], ["Si", 0.8333, 0.1667, 0.3864], ["C", 0.1667, 0.6667, 0.3723], ["C", 0.3333, 0.0, 0.3723], ["C", 0.1667, 0.1667, 0.3723], ["C", 0.3333, 0.5, 0.3723], ["C", 0.5, 0.8333, 0.3723], ["C", 0.5, 0.3333, 0.3723], ["C", 0.6667, 0.6667, 0.3723], ["C", 0.8333, 0.0, 0.3723], ["C", 0.6667, 0.1667, 0.3723], ["C", 0.8333, 0.5, 0.3723], ["C", 0.0, 0.8333, 0.3723], ["C", 0.0, 0.3333, 0.3723], ["H", 0.1667, 0.6667, 0.3485], ["H", 0.3333, 0.0, 0.3485], ["H", 0.1667, 0.1667, 0.3485], ["H", 0.3333, 0.5, 0.3485], ["H", 0.5, 0.8333, 0.3485], ["H", 0.5, 0.3333, 0.3485], ["H", 0.6667, 0.6667, 0.3485], ["H", 0.8333, 0.0, 0.3485], ["H", 0.6667, 0.1667, 0.3485], ["H", 0.8333, 0.5, 0.3485], ["H", 0.0, 0.8333, 0.3485], ["H", 0.0, 0.3333, 0.3485], ["Si", 0.0075, 0.5057, 0.0023], ["Si", 0.1719, 0.8354, 0.0001], ["Si", 0.0131, 0.0104, 0.9994], ["Si", 0.1717, 0.3375, 0.001], ["Si", 0.3419, 0.6728, 0.9988], ["Si", 0.3382, 0.1679, 0.9985], ["Si", 0.505, 0.5069, 0.9996], ["Si", 0.6738, 0.8419, 0.9993], ["Si", 0.505, 0.002, 0.9979], ["Si", 0.6724, 0.3436, 0.9977], ["Si", 0.8413, 0.6784, 0.0011], ["Si", 0.8406, 0.1772, 0.9989], ["C", 0.1741, 0.6723, 0.0143], ["C", 0.3381, 0.0025, 0.0129], ["C", 0.176, 0.1734, 0.0141], ["C", 0.3389, 0.5049, 0.0135], ["C", 0.5061, 0.8384, 0.0139], ["C", 0.5033, 0.3376, 0.0124], ["C", 0.6713, 0.6717, 0.0141], ["C", 0.8422, 0.0087, 0.0132], ["C", 0.6698, 0.1734, 0.012], ["C", 0.8389, 0.5075, 0.0135], ["C", 0.0079, 0.8403, 0.014], ["C", 0.0062, 0.3389, 0.0152], ["Si", 0.1685, 0.668, 0.0563], ["Si", 0.3343, 0.0003, 0.0556], ["Si", 0.1681, 0.1676, 0.0561], ["Si", 0.3346, 0.501, 0.0559], ["Si", 0.5011, 0.8344, 0.0557], ["Si", 0.5002, 0.3337, 0.0554], ["Si", 0.667, 0.6674, 0.0561], ["Si", 0.8348, 0.0018, 0.0555], ["Si", 0.6669, 0.1676, 0.055], ["Si", 0.8337, 0.5009, 0.056], ["Si", 0.0013, 0.8345, 0.0563], ["Si", 0.0008, 0.3336, 0.0566], ["C", 0.1667, 0.5, 0.07], ["C", 0.3333, 0.8333, 0.07], ["C", 0.1667, 1.0, 0.07], ["C", 0.3333, 0.3333, 0.07], ["C", 0.5, 0.6667, 0.07], ["C", 0.5, 0.1667, 0.07], ["C", 0.6667, 0.5, 0.07], ["C", 0.8333, 0.8333, 0.07], ["C", 0.6667, 1.0, 0.07], ["C", 0.8333, 0.3333, 0.07], ["C", 0.0, 0.6667, 0.07], ["C", 0.0, 0.1667, 0.07], ["Si", 0.1667, 0.5, 0.1123], ["Si", 0.3333, 0.8333, 0.1123], ["Si", 0.1667, 1.0, 0.1123], ["Si", 0.3333, 0.3333, 0.1123], ["Si", 0.5, 0.6667, 0.1123], ["Si", 0.5, 0.1667, 0.1123], ["Si", 0.6667, 0.5, 0.1123], ["Si", 0.8333, 0.8333, 0.1123], ["Si", 0.6667, 1.0, 0.1123], ["Si", 0.8333, 0.3333, 0.1123], ["Si", 0.0, 0.6667, 0.1123], ["Si", 0.0, 0.1667, 0.1123], ["C", 0.1667, 0.6667, 0.1263], ["C", 0.3333, 0.0, 0.1263], ["C", 0.1667, 0.1667, 0.1263], ["C", 0.3333, 0.5, 0.1263], ["C", 0.5, 0.8333, 0.1263], ["C", 0.5, 0.3333, 0.1263], ["C", 0.6667, 0.6667, 0.1263], ["C", 0.8333, 0.0, 0.1263], ["C", 0.6667, 0.1667, 0.1263], ["C", 0.8333, 0.5, 0.1263], ["C", 0.0, 0.8333, 0.1263], ["C", 0.0, 0.3333, 0.1263], ["Si", 0.1667, 0.6667, 0.1684], ["Si", 0.3333, 0.0, 0.1684], ["Si", 0.1667, 0.1667, 0.1684], ["Si", 0.3333, 0.5, 0.1684], ["Si", 0.5, 0.8333, 0.1684], ["Si", 0.5, 0.3333, 0.1684], ["Si", 0.6667, 0.6667, 0.1684], ["Si", 0.8333, 0.0, 0.1684], ["Si", 0.6667, 0.1667, 0.1684], ["Si", 0.8333, 0.5, 0.1684], ["Si", 0.0, 0.8333, 0.1684], ["Si", 0.0, 0.3333, 0.1684], ["C", 1.0, 0.5, 0.1823], ["C", 0.1667, 0.8333, 0.1823], ["C", 0.0, 0.0, 0.1823], ["C", 0.1667, 0.3333, 0.1823], ["C", 0.3333, 0.6667, 0.1823], ["C", 0.3333, 0.1667, 0.1823], ["C", 0.5, 0.5, 0.1823], ["C", 0.6667, 0.8333, 0.1823], ["C", 0.5, 1.0, 0.1823], ["C", 0.6667, 0.3333, 0.1823], ["C", 0.8333, 0.6667, 0.1823], ["C", 0.8333, 0.1667, 0.1823], ["Si", 1.0, 0.5, 0.2245], ["Si", 0.1667, 0.8333, 0.2245], ["Si", 0.0, 0.0, 0.2245], ["Si", 0.1667, 0.3333, 0.2245], ["Si", 0.3333, 0.6667, 0.2245], ["Si", 0.3333, 0.1667, 0.2245], ["Si", 0.5, 0.5, 0.2245], ["Si", 0.6667, 0.8333, 0.2245], ["Si", 0.5, 1.0, 0.2245], ["Si", 0.6667, 0.3333, 0.2245], ["Si", 0.8333, 0.6667, 0.2245], ["Si", 0.8333, 0.1667, 0.2245], ["C", 0.1667, 0.6667, 0.2386], ["C", 0.3333, 0.0, 0.2386], ["C", 0.1667, 0.1667, 0.2386], ["C", 0.3333, 0.5, 0.2386], ["C", 0.5, 0.8333, 0.2386], ["C", 0.5, 0.3333, 0.2386], ["C", 0.6667, 0.6667, 0.2386], ["C", 0.8333, 0.0, 0.2386], ["C", 0.6667, 0.1667, 0.2386], ["C", 0.8333, 0.5, 0.2386], ["C", 0.0, 0.8333, 0.2386], ["C", 0.0, 0.3333, 0.2386], ["H", 0.1667, 0.6667, 0.2624], ["H", 0.3333, 0.0, 0.2624], ["H", 0.1667, 0.1667, 0.2624], ["H", 0.3333, 0.5, 0.2624], ["H", 0.5, 0.8333, 0.2624], ["H", 0.5, 0.3333, 0.2624], ["H", 0.6667, 0.6667, 0.2624], ["H", 0.8333, 0.0, 0.2624], ["H", 0.6667, 0.1667, 0.2624], ["H", 0.8333, 0.5, 0.2624], ["H", 0.0, 0.8333, 0.2624], ["H", 0.0, 0.3333, 0.2624], ["Al", 0.1328, 0.9244, 0.7279], ["O", 0.7133, 0.9092, 0.8034], ["Al", 0.3278, 0.0124, 0.6698], ["O", 0.1613, 0.3302, 0.9639], ["N", 0.2156, 0.1047, 0.9072], ["O", 0.7954, 0.6273, 0.6497], ["O", 0.3207, 0.585, 0.7379], ["O", 0.3095, 0.0259, 0.7441], ["N", 0.9913, 0.4903, 0.7702], ["Al", 0.1638, 0.4154, 0.8956], ["O", 0.1891, 0.0231, 0.6934], ["O", 0.2679, 0.5214, 0.7965], ["O", 0.0375, 0.0614, 0.8504], ["Al", 0.8546, 0.8765, 0.9469], ["O", 0.4916, 0.1519, 0.6894], ["O", 0.3361, 0.452, 0.9112], ["Al", 0.5751, 0.9038, 0.9399], ["Al", 0.974, 0.3405, 0.6804], ["Al", 0.1747, 0.6232, 0.7869], ["O", 0.3277, 0.1507, 0.9615], ["O", 0.6175, 0.2186, 0.7483], ["Al", 0.2654, 0.5621, 0.8345], ["N", 0.1354, 0.3967, 0.855], ["O", 0.5249, 0.8814, 0.7447], ["O", 0.2482, 0.8757, 0.9063], ["O", 0.3227, 0.6494, 0.6459], ["Al", 0.9535, 0.2906, 0.7762], ["O", 0.5181, 0.5207, 0.9613], ["N", 0.0305, 0.2433, 0.9142], ["Al", 0.1786, 0.6626, 0.9443], ["O", 0.8384, 0.6969, 0.9634], ["O", 0.2725, 0.2669, 0.8122], ["O", 0.4543, 0.427, 0.7629], ["Y", 0.8184, 0.4903, 0.8057], ["Al", 0.3293, 0.4909, 0.6697], ["O", 0.5634, 0.3061, 0.805], ["O", 0.5012, 0.9904, 0.9615], ["Al", 0.122, 0.2366, 0.835], ["O", 0.8377, 0.2012, 0.6484], ["O", 0.508, 0.7541, 0.9116], ["Al", 0.4148, 0.2447, 0.8285], ["O", 0.1807, 0.34, 0.6465], ["Al", 0.0083, 0.3552, 0.9444], ["O", 0.9145, 0.4742, 0.8462], ["Al", 0.3666, 0.0108, 0.8808], ["Al", 0.8347, 0.0024, 0.6787], ["O", 0.6702, 0.8421, 0.6485], ["O", 0.0243, 0.5111, 0.9654], ["N", 0.6757, 0.0329, 0.6927], ["N", 0.5018, 0.999, 0.793], ["Al", 0.5736, 0.5791, 0.8417], ["Al", 0.7583, 0.4658, 0.6755], ["Al", 0.6586, 0.9725, 0.7744], ["Al", 0.8218, 0.7755, 0.7323], ["Al", 0.3965, 0.9367, 0.7582], ["O", 0.6859, 0.0403, 0.9131], ["Al", 0.6942, 0.5392, 0.9464], ["N", 0.0323, 0.01, 0.9612], ["O", 0.6458, 0.5109, 0.6961], ["O", 0.8152, 0.1702, 0.8671], ["Al", 0.5115, 0.8639, 0.6759], ["O", 0.7947, 0.594, 0.7513], ["N", 0.3058, 0.345, 0.6968], ["Al", 0.1797, 0.662, 0.6663], ["N", 0.1211, 0.2909, 0.7553], ["N", 0.9923, 0.1715, 0.6969], ["O", 0.2997, 0.1412, 0.6465], ["Al", 0.2043, 0.4019, 0.7213], ["O", 0.1822, 0.8237, 0.6486], ["N", 0.8184, 0.1264, 0.754], ["O", 0.0096, 0.5152, 0.6477], ["N", 0.341, 0.6712, 0.9607], ["Al", 0.1575, 0.1704, 0.6761], ["Al", 0.7939, 0.7372, 0.8902], ["Al", 0.8642, 0.0938, 0.9009], ["O", 0.4962, 0.5311, 0.6476], ["O", 0.6468, 0.7181, 0.749], ["Al", 0.2819, 0.3756, 0.7795], ["O", 0.968, 0.7913, 0.8708], ["Al", 0.6329, 0.1478, 0.6671], ["N", 0.9821, 0.9369, 0.7455], ["O", 0.8597, 0.2111, 0.9634], ["N", 0.4906, 0.9309, 0.8631], ["Al", 0.7287, 0.1766, 0.7239], ["O", 0.9906, 0.0287, 0.6495], ["N", 0.1511, 0.5071, 0.6938], ["O", 0.1726, 0.8229, 0.9619], ["O", 0.6781, 0.3808, 0.9619], ["O", 0.7955, 0.8197, 0.695], ["N", 0.6829, 0.8478, 0.9615], ["Al", 0.629, 0.5725, 0.7714], ["Y", 0.4518, 0.2778, 0.7212], ["Al", 0.133, 0.1783, 0.9376], ["N", 0.6815, 0.5619, 0.9073], ["Al", 0.4302, 0.5994, 0.9367], ["O", 0.7857, 0.2691, 0.8052], ["Al", 0.9807, 0.1122, 0.7381], ["O", 0.0573, 0.7075, 0.7193], ["N", 0.11, 0.542, 0.9116], ["Al", 0.6543, 0.6628, 0.6739], ["Al", 0.6363, 0.0989, 0.8809], ["O", 0.2474, 0.7592, 0.7599], ["N", 0.483, 0.9859, 0.6478], ["Y", 0.8557, 0.8669, 0.8212], ["O", 0.5279, 0.1745, 0.8907], ["Al", 0.9162, 0.3072, 0.8396], ["Al", 0.2259, 0.9855, 0.9381], ["Y", 0.0786, 0.6581, 0.8726], ["Al", 0.3933, 0.9134, 0.8271], ["N", 0.8356, 0.3773, 0.7028], ["Al", 0.9149, 0.5321, 0.7354], ["O", 0.4376, 0.6285, 0.8492], ["O", 0.6894, 0.7587, 0.8612], ["Al", 0.5001, 0.7149, 0.7309], ["O", 0.5051, 0.6928, 0.6913], ["N", 0.2281, 0.716, 0.8266], ["O", 0.9899, 0.2342, 0.8115], ["O", 0.6747, 0.3244, 0.6477], ["N", 0.6965, 0.6188, 0.8099], ["O", 0.3235, 0.8028, 0.6938], ["Al", 0.2151, 0.6701, 0.7231], ["Y", 0.468, 0.3437, 0.9021], ["Al", 0.5302, 0.7842, 0.8728], ["Al", 0.0519, 0.9843, 0.8845], ["Al", 0.6123, 0.1926, 0.7876], ["O", 0.4833, 0.3934, 0.8544], ["O", 0.3435, 0.0573, 0.8422], ["N", 0.8776, 0.9238, 0.9064]]}, "structure_after_r2scan": {"lattice_angstrom": [[9.228, 5.328, 0.0], [-9.228, 5.328, 0.0], [0.0, 0.0, 44.858]], "sites_fractional": [["Si", 0.9945, 0.5009, 0.6114], ["Si", 0.1652, 0.8285, 0.6119], ["Si", 0.9948, 0.0, 0.6125], ["Si", 0.1671, 0.33, 0.6103], ["Si", 0.3289, 0.6593, 0.6092], ["Si", 0.3225, 0.1578, 0.6107], ["Si", 0.4976, 0.4999, 0.611], ["Si", 0.662, 0.8317, 0.6101], ["Si", 0.4916, 0.9908, 0.611], ["Si", 0.6634, 0.3282, 0.6114], ["Si", 0.8254, 0.6596, 0.611], ["Si", 0.8334, 0.1693, 0.6121], ["C", 0.1626, 0.663, 0.5968], ["C", 0.3283, 0.9955, 0.5965], ["C", 0.1607, 0.1622, 0.5962], ["C", 0.3317, 0.4959, 0.5959], ["C", 0.495, 0.8277, 0.5963], ["C", 0.4955, 0.3293, 0.599], ["C", 0.6639, 0.6656, 0.5966], ["C", 0.8297, 0.0001, 0.5977], ["C", 0.663, 0.1622, 0.5978], ["C", 0.8281, 0.4955, 0.5968], ["C", 0.9963, 0.8303, 0.5995], ["C", 0.9996, 0.3349, 0.5982], ["Si", 0.1658, 0.6661, 0.5547], ["Si", 0.3321, 0.9989, 0.5548], ["Si", 0.1653, 0.1655, 0.5547], ["Si", 0.3333, 0.4992, 0.5544], ["Si", 0.4992, 0.8324, 0.5545], ["Si", 0.4992, 0.3325, 0.5555], ["Si", 0.6661, 0.6665, 0.5547], ["Si", 0.8329, 0.0004, 0.5552], ["Si", 0.666, 0.1657, 0.5553], ["Si", 0.8324, 0.4989, 0.5548], ["Si", 0.9996, 0.8332, 0.5558], ["Si", 0.9999, 0.3338, 0.5553], ["C", 0.1667, 0.5, 0.5409], ["C", 0.3333, 0.8333, 0.5409], ["C", 0.1667, 1.0, 0.5409], ["C", 0.3333, 0.3333, 0.5409], ["C", 0.5, 0.6667, 0.5409], ["C", 0.5, 0.1667, 0.5409], ["C", 0.6667, 0.5, 0.5409], ["C", 0.8333, 0.8333, 0.5409], ["C", 0.6667, 1.0, 0.5409], ["C", 0.8333, 0.3333, 0.5409], ["C", 0.0, 0.6667, 0.5409], ["C", 0.0, 0.1667, 0.5409], ["Si", 0.1667, 0.5, 0.4987], ["Si", 0.3333, 0.8333, 0.4987], ["Si", 0.1667, 1.0, 0.4987], ["Si", 0.3333, 0.3333, 0.4987], ["Si", 0.5, 0.6667, 0.4987], ["Si", 0.5, 0.1667, 0.4987], ["Si", 0.6667, 0.5, 0.4987], ["Si", 0.8333, 0.8333, 0.4987], ["Si", 0.6667, 1.0, 0.4987], ["Si", 0.8333, 0.3333, 0.4987], ["Si", 0.0, 0.6667, 0.4987], ["Si", 0.0, 0.1667, 0.4987], ["C", 0.1667, 0.6667, 0.4846], ["C", 0.3333, 0.0, 0.4846], ["C", 0.1667, 0.1667, 0.4846], ["C", 0.3333, 0.5, 0.4846], ["C", 0.5, 0.8333, 0.4846], ["C", 0.5, 0.3333, 0.4846], ["C", 0.6667, 0.6667, 0.4846], ["C", 0.8333, 0.0, 0.4846], ["C", 0.6667, 0.1667, 0.4846], ["C", 0.8333, 0.5, 0.4846], ["C", 0.0, 0.8333, 0.4846], ["C", 0.0, 0.3333, 0.4846], ["Si", 0.1667, 0.6667, 0.4425], ["Si", 0.3333, 0.0, 0.4425], ["Si", 0.1667, 0.1667, 0.4425], ["Si", 0.3333, 0.5, 0.4425], ["Si", 0.5, 0.8333, 0.4425], ["Si", 0.5, 0.3333, 0.4425], ["Si", 0.6667, 0.6667, 0.4425], ["Si", 0.8333, 0.0, 0.4425], ["Si", 0.6667, 0.1667, 0.4425], ["Si", 0.8333, 0.5, 0.4425], ["Si", 0.0, 0.8333, 0.4425], ["Si", 0.0, 0.3333, 0.4425], ["C", 1.0, 0.5, 0.4286], ["C", 0.1667, 0.8333, 0.4286], ["C", 0.0, 0.0, 0.4286], ["C", 0.1667, 0.3333, 0.4286], ["C", 0.3333, 0.6667, 0.4286], ["C", 0.3333, 0.1667, 0.4286], ["C", 0.5, 0.5, 0.4286], ["C", 0.6667, 0.8333, 0.4286], ["C", 0.5, 1.0, 0.4286], ["C", 0.6667, 0.3333, 0.4286], ["C", 0.8333, 0.6667, 0.4286], ["C", 0.8333, 0.1667, 0.4286], ["Si", 1.0, 0.5, 0.3864], ["Si", 0.1667, 0.8333, 0.3864], ["Si", 0.0, 0.0, 0.3864], ["Si", 0.1667, 0.3333, 0.3864], ["Si", 0.3333, 0.6667, 0.3864], ["Si", 0.3333, 0.1667, 0.3864], ["Si", 0.5, 0.5, 0.3864], ["Si", 0.6667, 0.8333, 0.3864], ["Si", 0.5, 1.0, 0.3864], ["Si", 0.6667, 0.3333, 0.3864], ["Si", 0.8333, 0.6667, 0.3864], ["Si", 0.8333, 0.1667, 0.3864], ["C", 0.1667, 0.6667, 0.3723], ["C", 0.3333, 0.0, 0.3723], ["C", 0.1667, 0.1667, 0.3723], ["C", 0.3333, 0.5, 0.3723], ["C", 0.5, 0.8333, 0.3723], ["C", 0.5, 0.3333, 0.3723], ["C", 0.6667, 0.6667, 0.3723], ["C", 0.8333, 0.0, 0.3723], ["C", 0.6667, 0.1667, 0.3723], ["C", 0.8333, 0.5, 0.3723], ["C", 0.0, 0.8333, 0.3723], ["C", 0.0, 0.3333, 0.3723], ["H", 0.1667, 0.6667, 0.3485], ["H", 0.3333, 0.0, 0.3485], ["H", 0.1667, 0.1667, 0.3485], ["H", 0.3333, 0.5, 0.3485], ["H", 0.5, 0.8333, 0.3485], ["H", 0.5, 0.3333, 0.3485], ["H", 0.6667, 0.6667, 0.3485], ["H", 0.8333, 0.0, 0.3485], ["H", 0.6667, 0.1667, 0.3485], ["H", 0.8333, 0.5, 0.3485], ["H", 0.0, 0.8333, 0.3485], ["H", 0.0, 0.3333, 0.3485], ["Si", 0.0062, 0.5046, 0.0007], ["Si", 0.1697, 0.8304, 0.0002], ["Si", 0.0093, 0.0054, 0.9999], ["Si", 0.1666, 0.3363, 0.0023], ["Si", 0.3395, 0.6702, 0.998], ["Si", 0.3346, 0.1697, 0.999], ["Si", 0.5026, 0.5034, 0.0008], ["Si", 0.6724, 0.838, 0.9998], ["Si", 0.5031, 0.9975, 0.9974], ["Si", 0.6684, 0.3365, 0.9987], ["Si", 0.837, 0.6714, 0.0015], ["Si", 0.8375, 0.1755, 0.9989], ["C", 0.1727, 0.6692, 0.0141], ["C", 0.3359, 0.0021, 0.0121], ["C", 0.1717, 0.1712, 0.0144], ["C", 0.3363, 0.5029, 0.0136], ["C", 0.5034, 0.8346, 0.0139], ["C", 0.5008, 0.3347, 0.0132], ["C", 0.6694, 0.6682, 0.0147], ["C", 0.8407, 0.0068, 0.0132], ["C", 0.6665, 0.1683, 0.0124], ["C", 0.8367, 0.5029, 0.0133], ["C", 0.0046, 0.8354, 0.014], ["C", 0.0024, 0.3379, 0.0154], ["Si", 0.1683, 0.6673, 0.0561], ["Si", 0.3341, 0.0005, 0.0553], ["Si", 0.1673, 0.1671, 0.0563], ["Si", 0.3342, 0.5011, 0.056], ["Si", 0.5004, 0.8334, 0.0556], ["Si", 0.4996, 0.3329, 0.0558], ["Si", 0.6667, 0.6667, 0.0563], ["Si", 0.8347, 0.0017, 0.0555], ["Si", 0.6662, 0.1664, 0.0551], ["Si", 0.8337, 0.5001, 0.0559], ["Si", 0.0006, 0.8335, 0.0562], ["Si", 0.9999, 0.3338, 0.0566], ["C", 0.1667, 0.5, 0.07], ["C", 0.3333, 0.8333, 0.07], ["C", 0.1667, 1.0, 0.07], ["C", 0.3333, 0.3333, 0.07], ["C", 0.5, 0.6667, 0.07], ["C", 0.5, 0.1667, 0.07], ["C", 0.6667, 0.5, 0.07], ["C", 0.8333, 0.8333, 0.07], ["C", 0.6667, 1.0, 0.07], ["C", 0.8333, 0.3333, 0.07], ["C", 0.0, 0.6667, 0.07], ["C", 0.0, 0.1667, 0.07], ["Si", 0.1667, 0.5, 0.1123], ["Si", 0.3333, 0.8333, 0.1123], ["Si", 0.1667, 1.0, 0.1123], ["Si", 0.3333, 0.3333, 0.1123], ["Si", 0.5, 0.6667, 0.1123], ["Si", 0.5, 0.1667, 0.1123], ["Si", 0.6667, 0.5, 0.1123], ["Si", 0.8333, 0.8333, 0.1123], ["Si", 0.6667, 1.0, 0.1123], ["Si", 0.8333, 0.3333, 0.1123], ["Si", 0.0, 0.6667, 0.1123], ["Si", 0.0, 0.1667, 0.1123], ["C", 0.1667, 0.6667, 0.1263], ["C", 0.3333, 0.0, 0.1263], ["C", 0.1667, 0.1667, 0.1263], ["C", 0.3333, 0.5, 0.1263], ["C", 0.5, 0.8333, 0.1263], ["C", 0.5, 0.3333, 0.1263], ["C", 0.6667, 0.6667, 0.1263], ["C", 0.8333, 0.0, 0.1263], ["C", 0.6667, 0.1667, 0.1263], ["C", 0.8333, 0.5, 0.1263], ["C", 0.0, 0.8333, 0.1263], ["C", 0.0, 0.3333, 0.1263], ["Si", 0.1667, 0.6667, 0.1684], ["Si", 0.3333, 0.0, 0.1684], ["Si", 0.1667, 0.1667, 0.1684], ["Si", 0.3333, 0.5, 0.1684], ["Si", 0.5, 0.8333, 0.1684], ["Si", 0.5, 0.3333, 0.1684], ["Si", 0.6667, 0.6667, 0.1684], ["Si", 0.8333, 0.0, 0.1684], ["Si", 0.6667, 0.1667, 0.1684], ["Si", 0.8333, 0.5, 0.1684], ["Si", 0.0, 0.8333, 0.1684], ["Si", 0.0, 0.3333, 0.1684], ["C", 1.0, 0.5, 0.1823], ["C", 0.1667, 0.8333, 0.1823], ["C", 0.0, 0.0, 0.1823], ["C", 0.1667, 0.3333, 0.1823], ["C", 0.3333, 0.6667, 0.1823], ["C", 0.3333, 0.1667, 0.1823], ["C", 0.5, 0.5, 0.1823], ["C", 0.6667, 0.8333, 0.1823], ["C", 0.5, 1.0, 0.1823], ["C", 0.6667, 0.3333, 0.1823], ["C", 0.8333, 0.6667, 0.1823], ["C", 0.8333, 0.1667, 0.1823], ["Si", 1.0, 0.5, 0.2245], ["Si", 0.1667, 0.8333, 0.2245], ["Si", 0.0, 0.0, 0.2245], ["Si", 0.1667, 0.3333, 0.2245], ["Si", 0.3333, 0.6667, 0.2245], ["Si", 0.3333, 0.1667, 0.2245], ["Si", 0.5, 0.5, 0.2245], ["Si", 0.6667, 0.8333, 0.2245], ["Si", 0.5, 1.0, 0.2245], ["Si", 0.6667, 0.3333, 0.2245], ["Si", 0.8333, 0.6667, 0.2245], ["Si", 0.8333, 0.1667, 0.2245], ["C", 0.1667, 0.6667, 0.2386], ["C", 0.3333, 0.0, 0.2386], ["C", 0.1667, 0.1667, 0.2386], ["C", 0.3333, 0.5, 0.2386], ["C", 0.5, 0.8333, 0.2386], ["C", 0.5, 0.3333, 0.2386], ["C", 0.6667, 0.6667, 0.2386], ["C", 0.8333, 0.0, 0.2386], ["C", 0.6667, 0.1667, 0.2386], ["C", 0.8333, 0.5, 0.2386], ["C", 0.0, 0.8333, 0.2386], ["C", 0.0, 0.3333, 0.2386], ["H", 0.1667, 0.6667, 0.2624], ["H", 0.3333, 0.0, 0.2624], ["H", 0.1667, 0.1667, 0.2624], ["H", 0.3333, 0.5, 0.2624], ["H", 0.5, 0.8333, 0.2624], ["H", 0.5, 0.3333, 0.2624], ["H", 0.6667, 0.6667, 0.2624], ["H", 0.8333, 0.0, 0.2624], ["H", 0.6667, 0.1667, 0.2624], ["H", 0.8333, 0.5, 0.2624], ["H", 0.0, 0.8333, 0.2624], ["H", 0.0, 0.3333, 0.2624], ["Al", 0.1105, 0.8704, 0.7265], ["O", 0.7019, 0.8549, 0.801], ["Al", 0.3221, 0.9993, 0.6688], ["O", 0.1547, 0.3319, 0.9655], ["N", 0.2086, 0.0302, 0.9054], ["O", 0.7936, 0.6292, 0.6471], ["O", 0.3064, 0.5378, 0.7373], ["O", 0.282, 0.9643, 0.7454], ["N", 0.9807, 0.4352, 0.77], ["Al", 0.1416, 0.3593, 0.8953], ["O", 0.1861, 0.9999, 0.695], ["O", 0.2514, 0.4661, 0.7972], ["O", 0.019, 0.0067, 0.8508], ["Al", 0.8484, 0.8586, 0.9475], ["O", 0.4791, 0.1378, 0.6902], ["O", 0.3027, 0.3727, 0.917], ["Al", 0.5438, 0.8537, 0.9417], ["Al", 0.963, 0.3081, 0.6831], ["Al", 0.1594, 0.5684, 0.7874], ["O", 0.3124, 0.1607, 0.9609], ["O", 0.5871, 0.1564, 0.7498], ["Al", 0.248, 0.5064, 0.8352], ["N", 0.117, 0.3405, 0.8553], ["O", 0.5118, 0.833, 0.7446], ["O", 0.2289, 0.7837, 0.9046], ["O", 0.3163, 0.6402, 0.646], ["Al", 0.9409, 0.2389, 0.7761], ["O", 0.51, 0.5077, 0.9627], ["N", 0.0109, 0.2006, 0.9166], ["Al", 0.1853, 0.6609, 0.9377], ["O", 0.8303, 0.6819, 0.9635], ["O", 0.2543, 0.2111, 0.8137], ["O", 0.4357, 0.3714, 0.7642], ["Y", 0.7918, 0.431, 0.8052], ["Al", 0.3299, 0.4713, 0.6713], ["O", 0.5375, 0.2427, 0.8078], ["O", 0.4975, 0.975, 0.9616], ["Al", 0.1012, 0.1808, 0.8353], ["O", 0.8401, 0.1857, 0.6494], ["O", 0.4911, 0.6924, 0.9119], ["Al", 0.3908, 0.183, 0.8314], ["O", 0.1858, 0.3287, 0.6465], ["Al", 0.0013, 0.3477, 0.9432], ["O", 0.8959, 0.4181, 0.8459], ["Al", 0.3247, 0.958, 0.8862], ["Al", 0.8265, 0.9984, 0.6767], ["O", 0.6587, 0.829, 0.6471], ["O", 0.0266, 0.5128, 0.9641], ["N", 0.6645, 0.0163, 0.6924], ["N", 0.4806, 0.9396, 0.7941], ["Al", 0.553, 0.518, 0.8434], ["Al", 0.793, 0.477, 0.674], ["Al", 0.6445, 0.9247, 0.7741], ["Al", 0.7971, 0.7304, 0.7237], ["Al", 0.3789, 0.8821, 0.759], ["O", 0.661, 0.9823, 0.9134], ["Al", 0.6822, 0.5206, 0.9474], ["N", 0.032, 0.0013, 0.9612], ["O", 0.7267, 0.5681, 0.6981], ["O", 0.7951, 0.1204, 0.8683], ["Al", 0.5009, 0.8458, 0.6766], ["O", 0.762, 0.5006, 0.7575], ["N", 0.304, 0.3162, 0.6969], ["Al", 0.1732, 0.6465, 0.667], ["N", 0.1105, 0.2358, 0.7552], ["N", 0.9895, 0.1516, 0.6975], ["O", 0.2889, 0.1258, 0.6465], ["Al", 0.1879, 0.3539, 0.7211], ["O", 0.1821, 0.8167, 0.6489], ["N", 0.8041, 0.0797, 0.7535], ["O", 0.9906, 0.5223, 0.6489], ["N", 0.3452, 0.6688, 0.959], ["Al", 0.1549, 0.1513, 0.6747], ["Al", 0.7778, 0.6918, 0.8912], ["Al", 0.8446, 0.0498, 0.9025], ["O", 0.4988, 0.519, 0.6479], ["O", 0.6322, 0.6581, 0.7461], ["Al", 0.2657, 0.3209, 0.7808], ["O", 0.9492, 0.7381, 0.872], ["Al", 0.6259, 0.143, 0.6696], ["N", 0.9572, 0.8806, 0.7416], ["O", 0.8536, 0.2123, 0.9637], ["N", 0.4783, 0.8699, 0.8623], ["Al", 0.7114, 0.1372, 0.7255], ["O", 0.9889, 0.0193, 0.6489], ["N", 0.1421, 0.4758, 0.6925], ["O", 0.1699, 0.8191, 0.9623], ["O", 0.6651, 0.3627, 0.9628], ["O", 0.7831, 0.8253, 0.6924], ["N", 0.683, 0.8387, 0.9625], ["Al", 0.6134, 0.5184, 0.7713], ["Y", 0.3965, 0.1977, 0.7268], ["Al", 0.1457, 0.1924, 0.941], ["N", 0.6676, 0.5162, 0.908], ["Al", 0.3961, 0.5479, 0.9375], ["O", 0.7634, 0.2108, 0.8055], ["Al", 0.9633, 0.0617, 0.7369], ["O", 0.0396, 0.6601, 0.7198], ["N", 0.1031, 0.4937, 0.9125], ["Al", 0.6625, 0.6678, 0.67], ["Al", 0.609, 0.035, 0.8806], ["O", 0.2309, 0.7054, 0.7606], ["N", 0.4782, 0.9783, 0.6487], ["Y", 0.8323, 0.8074, 0.8222], ["O", 0.504, 0.1122, 0.8922], ["Al", 0.8913, 0.2495, 0.8393], ["Al", 0.187, 0.9767, 0.9449], ["Y", 0.0599, 0.6022, 0.8717], ["Al", 0.3734, 0.8565, 0.8291], ["N", 0.8221, 0.3427, 0.7032], ["Al", 0.8944, 0.4801, 0.7371], ["O", 0.416, 0.5648, 0.8514], ["O", 0.6711, 0.7036, 0.8618], ["Al", 0.4861, 0.6669, 0.7304], ["O", 0.4949, 0.666, 0.6904], ["N", 0.2083, 0.6581, 0.8271], ["O", 0.9716, 0.1817, 0.8117], ["O", 0.678, 0.3234, 0.6489], ["N", 0.6719, 0.5605, 0.811], ["O", 0.3103, 0.7716, 0.6953], ["Al", 0.2, 0.6243, 0.7234], ["Y", 0.4701, 0.2923, 0.9053], ["Al", 0.5133, 0.7269, 0.8733], ["Al", 0.034, 0.931, 0.8847], ["Al", 0.5871, 0.1334, 0.7894], ["O", 0.4633, 0.333, 0.8574], ["O", 0.319, 0.9951, 0.8449], ["N", 0.8652, 0.8811, 0.9068]]}, "definitions": "The barrier for holes is the channel's valence edge less the insulator's, and that for electrons is the insulator's conduction edge less the channel's. By our own rule, the glass's valence edge passes over one filled level for every 20 anions, which in oxides usually puts it 0.2 to 0.7 eV under the highest, and with nitrogen can put it further. Its conduction edge passes over up to as many empty levels that are spread over fewer than ten atoms.", "run_times": ["r²SCAN and HSE06 on the channel's crystal (8 atoms): 8 s on 16 vCPUs (Intel Xeon).", "melt, quench and vibrations of the glass with PET-MAD, 6 runs (129 atoms): 2,874 to 3,002 s each on 4 vCPUs (AMD EPYC).", "r²SCAN relaxation of the glass in the DFT code, 6 runs (129 atoms): 122 to 283 s each on 16 vCPUs (AMD EPYC).", "levels of the glass in the DFT code, once with HSE06 and twice with dielectric-dependent PBE0, 6 runs (129 atoms): 175 to 355 s each on 16 vCPUs (AMD EPYC).", "melt and quench of the insulator on the channel with PET-MAD, 10 runs (296 atoms): 1,371 to 2,612 s each on 16 vCPUs (AMD EPYC).", "r²SCAN relaxation of the stack in the DFT code, 10 runs (392 atoms): 145 to 282 s each on 16 vCPUs (AMD EPYC)."]}